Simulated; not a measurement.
{"formula": "La8Ir5Ag", "space_group": "I-4", "property": "Mössbauer parameters", "of": {"nucleus": "193Ir"}, "method": {"name": "r²SCAN", "program": "dft", "known_error": "These runs use's own PAW data, which differ from the ground state's."}, "notes": ["Spin–orbit coupling is left out, which can move the gradients at and beside Ir. In our tests it moved some heavy elements' by next to nothing, and Bi's in Bi₂Se₃ by over half."], "values": {"sites": {"Ir1": {"isomer_shift_mm_per_s": 2.91, "quadrupole_splitting_mm_per_s": -4.33, "Vzz_1e21_V_per_m2": -28.1, "asymmetry": 0, "Vzz_axis": "along c"}, "Ir2": {"isomer_shift_mm_per_s": 2.93, "quadrupole_splitting_mm_per_s": -4.78, "Vzz_1e21_V_per_m2": -30.4, "asymmetry": 0.36, "Vzz_axis": "at right angles to c"}}, "mean_isomer_shift_mm_per_s": 2.92}, "structure": {"cell": {"a": 9.156, "c": 8.926}, "sites": [["La", "8g", 0.0555, 0.2999, 0.9257], ["La", "8g", 0.0634, 0.1806, 0.3249], ["Ir", "2a", 0, 0, 0], ["Ir", "8g", 0.1359, 0.2448, 0.6234], ["Ag", "2c", 0, 0.5, 0.25]], "relaxed_in": "r²SCAN", "starting_structure": "a calculated one from the Alexandria database"}, "ground_state": {"method": "r²SCAN", "program": "dft", "energy_above_hull_meV_per_atom": 9, "magnetic_order": "none"}, "notes_on_the_results": {"notes": ["The parameters are for atoms at rest. Velocities are for the γ ray of 73 keV. The splitting has the sign of eQVzz, for the ground level's tabulated quadrupole moment Q of +751 mb (Stone, IAEA, INDC(NDS)-0833, 2021). A site's number counts its element's sites in the structure's order.", "By Löwdin's projections in the DFT code, Ir1's d orbitals hold 8.17 electrons, and dxy + dx²−y² − (dxz + dyz)/2 − dz² is −0.05, with z along the axis of Vzz; Ir2's d orbitals hold 8.16 electrons, and dxy + dx²−y² − (dxz + dyz)/2 − dz² is −0.06, with z along the axis of Vzz. These counts move charge from anions to cations, so they compare only between sites with like neighbours, and to about 0.03 electron. A positive imbalance makes Vzz more positive, but uneven p orbitals, which aren't counted, often outweigh it.", "The isomer shift is against Ir metal, from the density at the nucleus by a straight line that is fitted to the measured shifts of 7 sites. So few sites make the known error itself unsure, and five of them are complex ions, which we calculated in salts of our own choice."]}, "run_times": {"this_property": ["r²SCAN single point with electric field gradients (14 atoms, 500 k-points): 3.7 min on 4 vCPUs (Intel Xeon).", "r²SCAN single point with electric field gradients on a coarser k-mesh as a check (14 atoms, 256 k-points): 2.5 min on 4 vCPUs (Intel Xeon).", "r²SCAN single point (14 atoms, 256 k-points): 26 s on 16 vCPUs (AMD EPYC).", "Together these used 32 vCPU-minutes."]}}